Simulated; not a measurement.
{"formula": "BaCa2ZnS4", "space_group": "Cmcm", "property": "point defect", "of": {"defect": "Ca vacancy"}, "method": {"name": "r²SCAN supercell at one k-point, searched from several starting structures in PBEsol, corrected for its size, and set against HSE06's band edges", "program": "VASP 6.6.1, with our DFT code for the band edges and the permittivity, and pydefect 0.10.1 for the correction"}, "notes": ["The remaining notes are on the crystal's structure and ground state.", "The gap in r²SCAN is typically 20 to 30% too narrow, by our tests."], "caution": "Some of these results are doubtful; see the notes after them.", "values": {"stable_charges": null, "transition_levels": null, "formation_energy_with_fermi_level_at_valence_band_top_eV": null, "formation_energy_with_fermi_level_in_mid_gap_eV": null}, "structure": {"cell": {"a": 4.047, "b": 13.739, "c": 13.954}, "sites": [["Ba", "4c", 0, 0.1118, 0.25], ["Ca", "8f", 0, 0.3702, 0.0508], ["Zn", "4c", 0, 0.8383, 0.25], ["S", "4a", 0, 0, 0], ["S", "4c", 0, 0.4323, 0.25], ["S", "8f", 0, 0.2634, 0.6191]], "relaxed_in": "r²SCAN", "starting_structure": "a calculated one from the Alexandria database"}, "ground_state": {"method": "r²SCAN", "program": "our DFT code", "energy_above_hull_meV_per_atom": 27, "magnetic_order": "none"}, "notes_on_the_results": {"notes": ["By its imaginary polar vibration the perfect crystal would distort at 0 K, and these numbers are for the undistorted form.", "Charges from +4 to −2 were calculated, in a supercell of 80 atoms whose images lie 12.2 Å apart. There, at one mean-value k-point, away from Γ, VASP relaxed 57 defect structures with PBEsol, and then, with r²SCAN, the best at each charge that the defect held. A relaxation stops, often at its first step in the second functional, once it is predicted to gain under 4 meV more in the first or 8 meV in the second, and that gain is counted. One that runs out of steps may have up to 50 meV left. The size correction (after Kumagai and Oba) uses a static permittivity taken as 11 to 53 by axis. In our DFT code's perturbation theory with r²SCAN a polar vibration is imaginary, at 35i cm⁻¹, so the crystal has no static permittivity of its own, and that vibration is taken as real and very soft.", "The band edges are HSE06's, by our DFT code, 3.0 eV apart. Aligned by the mean electrostatic potential, HSE06's valence-band top lies 0.40 eV below r²SCAN's, and its conduction-band bottom 0.18 eV above r²SCAN's, whose gap is 2.46 eV with the supercell's settings. Unless it is said below, a deep level stays put while those edges move, so its depth changes by that edge's shift.", "The defect's levels aren't settled, since the perfect crystal itself gains by the distortion that the defect sets off.", "What follows is what came out all the same, and none of it is settled. Started from the distortion around one of the defect's states, the perfect supercell falls by 0.17 eV in PBEsol, and each state's energy may hold a gain of that kind. As the Fermi level rises through the gap, the defect's charge goes from +4 to +3, then +2, then −2. (+4/+3) lies 0.12 eV above the valence-band top and 2.92 eV below the conduction-band bottom. (+3/+2) lies 0.40 eV above the valence-band top and 2.65 eV below the conduction-band bottom. (+2/−2) lies 0.95 eV above the valence-band top and 2.09 eV below the conduction-band bottom. It takes more than one electron at once (negative U), and there the charge +1 lies 0.16 eV higher, 0 lies 0.25 eV higher and −1 lies 0.24 eV higher.", "At a charge of −2, its 6 nearest S (at first 2.79 to 2.91 Å away) move by up to 0.3 Å outwards. At a charge of +2, one S atom nearby moves 2.5 Å, into the empty site, and then has 2 S at 2.10 Å. At a charge of +3, with one unpaired electron and 71% of the atoms' spin on two S, one S atom nearby moves 2.9 Å, into the empty site, and then has 2 S at 2.04 Å. At a charge of +4, one S atom nearby moves 3.3 Å, into the empty site, and then has 3 S at 2.04 to 2.17 Å.", "At a charge of 0 it can rearrange, but the best such structure that was found misses being stable by 0.25 eV where it comes nearest: one S atom nearby moves 3.4 Å, into the empty site, and then has 1 S at 2.10 Å.", "Formation energy, not settled: 1.29 eV with the Fermi level in mid-gap (0.01 eV at the valence-band top and −1.75 eV at the conduction-band bottom), under the conditions of growth that favour the defect most, with a chemical potential, counted from the element at 0 K, of −4.80 eV for Ca, in equilibrium with solid CaS from the Materials Project, solid ZnS from the Materials Project, solid Ba₂ZnS₃ from the Materials Project and solid BaS₂ from the Materials Project. Under the conditions that favour it least, it costs 1.84 eV more. Where the energy is below zero, the defect would form until it had moved the Fermi level. These energies put the crystal 27 meV per atom above its competing phases of other formulas, which is within the functional's error, so it is taken as level with them, which narrows the chemical potentials' range or fixes them.", "At a charge of +2 the defect can capture an electron from the conduction-band bottom, which frees 1.94 eV. Its luminescence isn't settled, since its levels aren't, so these numbers are only for information. The atoms then move, by 8.1 amu^½ Å in mass-weighted distance, and give 1.89 eV to phonons, so the emission peaks at 0.05 eV. Of that relaxation, 0.21 eV is the correction for the cell's size, mostly for the ions' polarisation beyond it. The motion and its forces are only those within the cell. By the forces that set off that motion, the phonons' mean energy is 21 meV, and so the Huang–Rhys factor is 92. That makes the band 0.46 eV wide at half its height in the cold, and 0.75 eV at 300 K. The two states' parabolas cross 0.00 eV up, which is the classical barrier to capture without light. Any error in HSE06's gap passes into these energies. This capture is at the level (+2/+1), 1.11 eV above the valence-band top and 1.94 eV below the conduction-band bottom. That isn't among the levels above, since the state at a charge of +1 misses being stable by 0.16 eV where it comes nearest. In that state, with one unpaired electron and 59% of the atoms' spin on one S, one S atom nearby moves 2.3 Å, into the empty site, and then has 1 S at 2.00 Å.", "At a charge of 0 or above, the vacancy's holes can bond the anions around it in many ways. So further starting structures brought those anions together, or moved one towards the empty site. The most promising new structures, if any, were also relaxed in r²SCAN, and count where it finds them clearly lower. A still lower one isn't ruled out. That near the valence-band top, and at so high a charge, (+4/+3) may not lie in the gap at all, given the error of the correction for the cell's size. Not every starting structure settled in the search for a distortion that traps a hole at a charge of −2, so a lower state at a charge of −1 may have been missed.", "These further numbers aren't settled. At a charge of −1 the search for a trapped hole found one that is bound by 1.09 eV, but without the hole that structure relaxes in PBEsol to 0.13 eV below the counted one at −2. The distortion that traps the hole costs 0.55 eV, so that its light would peak at 1.40 eV.", "At a charge of +4 it has in effect become S on Ca's site beside a vacancy of S. No barrier to that change was calculated, so a plain vacancy may persist, with other levels. Only the nearest neighbours are listed, so longer bonds may be left out."], "on_the_method": {"known_error": "This sort of defect wasn't checked systematically, but donors' levels deeper than 0.1 eV were 0.4 eV from measured ones on average, and anion vacancies' 0.6 eV; formation energies were 0.5 eV off for Schottky and Frenkel pairs, nearly all in halides, and a like calculation of neutral oxygen vacancies was 0.8 eV off."}}, "run_times": {"this_property": ["Our DFT code, r²SCAN single point (16 atoms, 24 k-points): 12 s on 4 vCPUs (AMD EPYC).", "Our DFT code, HSE06 single point with band energies (16 atoms, 24 k-points, bands at 2 k-points): 92 s on 16 vCPUs (AMD EPYC).", "Our DFT code, r²SCAN single point with band energies (16 atoms, 96 k-points, bands at 4 k-points): 22 s on 4 vCPUs (AMD EPYC).", "Our DFT code, r²SCAN DFPT Γ-point phonons, permittivity and Born charges with their ground state (16 atoms, 48 k-points, further k-points of its own for the field's response): 46 s on 16 vCPUs (AMD EPYC).", "pydefect, finite-size charge corrections, 58 runs: 2 to 9 s each on 4 vCPUs (AMD EPYC), summing to 3.2 min.", "Its runs, timed or not, include those on the perfect crystal, and any on an element, but not those behind its hull of competing phases."]}}